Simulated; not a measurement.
{"formula": "BaPt4P6", "space_group": "C2/c", "property": "electric field gradients and quadrupole couplings", "method": {"name": "r²SCAN", "program": "dft", "known_error": "In our tests on 74 crystals, 83 quadrupole couplings of various elements lay typically 10% from the measured ones, and within 25% four times in five, though small ones can be far off."}, "notes": ["The gradients are for atoms at rest. Vzz is the tensor's principal value of largest size. A coupling is the size of eQVzz/h, for the isotope's tabulated quadrupole moment Q (Stone, IAEA, INDC(NDS)-0833, 2021). A site's number counts its element's sites in the structure's order.", "Spin–orbit coupling is left out, which can move the gradients at and beside Pt. In our tests it moved some heavy elements' by next to nothing, and Bi's in Bi₂Se₃ by over half."], "caution": "Some of these results are doubtful; see the notes after them.", "values": {"sites": {"Ba": {"Vzz_1e21_V_per_m2": -4.81, "asymmetry": 0.41, "Vzz_axis": "at 33° to its shortest bond (to Pt)", "isotope": "137Ba", "quadrupole_coupling_size_MHz": 27.4, "highest_NQR_line_MHz": 14.1}, "Pt1": {"Vzz_1e21_V_per_m2": null}, "Pt2": {"Vzz_1e21_V_per_m2": null}, "Pt3": {"Vzz_1e21_V_per_m2": null}, "P1": {"Vzz_1e21_V_per_m2": 3.74, "asymmetry": 0.31}, "P2": {"Vzz_1e21_V_per_m2": 3.95, "asymmetry": 0.43}, "P3": {"Vzz_1e21_V_per_m2": 3.66, "asymmetry": 0.34}}}, "structure": {"cell": {"a": 8.413, "b": 8.038, "c": 11.54, "beta": 90.49}, "sites": [["Ba", "4e", 0, 0.1055, 0.25], ["Pt", "4a", 0, 0, 0], ["Pt", "4b", 0, 0.5, 0], ["Pt", "8f", 0.2138, 0.206, 0.7501], ["P", "8f", 0.1079, 0.4773, 0.6945], ["P", "8f", 0.1382, 0.2461, 0.949], ["P", "8f", 0.2503, 0.366, 0.4479]], "relaxed_in": "r²SCAN", "starting_structure": "a guess, made by putting other elements into another crystal's structure, and relaxing or resizing it with learned potentials"}, "ground_state": {"method": "r²SCAN", "program": "dft", "energy_above_hull_meV_per_atom": 3, "magnetic_order": "none"}, "notes_on_the_results": {"notes": ["In 10²¹ V/m², Vzz comes out as +53.5 (asymmetry 0.33) at Pt1, −7.79 (asymmetry 0.79) at Pt2 and +48.3 (asymmetry 0.25) at Pt3. That isn't given as a value, since it's what is left of large parts that cancel, on which our codes have disagreed.", "The remaining notes are on the crystal's structure and ground state.", "At its size, the gap in r²SCAN is typically 20 to 40% too narrow, by our tests, and can be under half the real one."]}, "run_times": {"this_property": ["r²SCAN single point with electric field gradients (22 atoms, 100 k-points): 8 s on 16 vCPUs (AMD EPYC)."]}}